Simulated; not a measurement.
{"formula": "KMnH2Cl8", "space_group": "P-1", "property": "relaxed structure and formation energy", "method": {"name": "r²SCAN+U+rVV10 (U = 1.7 eV on Mn)", "program": "dft", "known_error": "On oxides and halides with a U in our tests, it missed measured formation enthalpies by 0.03 eV per atom and volumes by 2% on average. Its competing phases and elements may have used any of our builds. Put on one zero, their energies agreed within 0.13 meV per atom in nine of ten, but about one magnetic run in fifty ended in another state."}, "notes": ["A learned potential took the relaxation's first steps, and DFT finished it. No distortion of lower symmetry was looked for, except any that an order of spins or orbitals brings, so the crystal may be unstable against one.", "The hull is built from a list of measured and predicted phases of these elements, in the same method. Most of those were relaxed by a learned potential and then loosely by DFT, which in a few left the potential's cell as it was.", "The energies of the metals with a U, and of O₂, F₂ and Cl₂, each have a shift that is fitted to measured formation enthalpies.", "A label such as Cl1 counts that element's sites, in the structure's order.", "The formation energy is relative to bcc K, Mn's fitted energy, H₂ molecules and Cl₂'s fitted energy.", "Our list of phases has no other structure of this formula, so none was compared.", "In our tests on five chlorides and bromides, the gap in r²SCAN with a U was up to 1.5 eV too narrow.", "r²SCAN+U+rVV10 can choose the wrong magnetic order, or give one to a crystal that really has none."], "caution": "Some of these results are doubtful; see the notes after them.", "values": {"formation_energy_eV_per_atom": -0.918, "energy_above_hull_meV_per_atom": 97, "band_gap_eV": 0.45, "gap_is_direct": true, "least_direct_gap_eV": 0.45, "density_g_per_cm3": 2.16, "volume_Å3_per_atom": 24.29, "magnetic_order": "ferrimagnetic", "kind_of_order_is_decided_in_this_method": false, "net_moment_μB_per_formula_unit": 2.0, "dimensions_of_bonding": 2, "is_polar": false, "nearest_neighbours_Å": {"H–Cl": 1.29, "Mn–Cl": 2.26, "K–Cl": 3.12}, "neighbours": {"K": "8 Cl at 3.12 to 3.45 Å", "Mn": "6 Cl (2 at 2.26, 2 at 2.27 and 2 at 2.30 Å) [MnCl₆ octahedron]", "H": "1 Cl at 1.29 Å, facing 1 Cl at 2.47 Å (Cl–H···Cl 170°)", "Cl1 and Cl2": "1 Mn at 2.26 to 2.27 Å and 1 K at 3.12 to 3.13 Å", "Cl3": "1 Mn at 2.30 Å and 1 Cl at 2.68 Å (Mn–Cl–Cl 102°)", "Cl4": "1 H at 1.29 Å and 2 K at 3.39 and 3.45 Å (K–Cl–K 116°)"}, "lowest_mixture_of_other_formulas": [{"formula": "K2MnCl6", "space_group": "Fm-3m", "share_of_atoms": 0.375, "formation_energy_eV_per_atom": -1.639, "structure_is_from": "the Materials Project"}, {"formula": "HCl", "space_group": "Cmc2_1", "share_of_atoms": 0.333, "formation_energy_eV_per_atom": -0.576, "structure_is_from": "the Materials Project"}, {"formula": "MnCl3", "space_group": "P-1", "share_of_atoms": 0.167, "formation_energy_eV_per_atom": -1.253, "structure_is_by_analogy": true}, {"formula": "Cl2", "share_of_atoms": 0.125}], "energy_above_that_mixture_meV_per_atom": 97}, "structure": {"cell": {"a": 5.801, "b": 6.115, "c": 8.517, "alpha": 76.85, "beta": 82.5, "gamma": 86.43}, "sites": [["K", "1a", 0, 0, 0], ["Mn", "1b", 0, 0, 0.5], ["H", "2i", 0.4348, 0.7265, 0.261], ["Cl", "2i", 0.0803, 0.2575, 0.6366], ["Cl", "2i", 0.1424, 0.2305, 0.2631], ["Cl", "2i", 0.3599, 0.8251, 0.5296], ["Cl", "2i", 0.4916, 0.709, 0.1121]], "relaxed_in": "r²SCAN+U+rVV10 (U = 1.7 eV on Mn)", "before_relaxation": {"source": "a calculated one from the Alexandria database", "space_group": "P-1", "cell": {"a": 6.163, "b": 6.924, "c": 8.634, "alpha": 76.42, "beta": 84.1, "gamma": 83.28}, "sites": [["K", "1a", 0, 0, 0], ["Mn", "1b", 0, 0, 0.5], ["H", "2i", 0.4443, 0.7593, 0.2573], ["Cl", "2i", 0.0602, 0.2302, 0.6328], ["Cl", "2i", 0.0848, 0.2179, 0.2672], ["Cl", "2i", 0.3579, 0.858, 0.5098], ["Cl", "2i", 0.4879, 0.724, 0.1152]]}}, "notes_on_the_results": {"notes": ["The strongest bonds, judged by their lengths, form layers, and the shortest contact between those is Cl–Cl at 3.49 Å.", "The magnetic order is undecided, since the lowest states are too close to rank with confidence.", "Occupations of the d shells' natural orbitals, out of 1 for each spin, with U = 1.7 eV on Mn: Mn, majority 1.00 × 2, 0.99, 0.65, 0.63 and minority 0.34, 0.29, 0.11, 0.10 × 2.", "The electrons with a U may settle in several states, and this is the lowest that a search found in this cell.", "The band gap is direct, at a point near k = (0.2, 0.39, 0.44). Both edges of the gap belong to the majority spin. The valence bands are as high at the zone-boundary point k = (0, 0.5, 0.5), to within 0.01 eV. Here k is in the reciprocal axes of the conventional cell."]}, "run_times": {"relaxation_and_ground_state": ["The learned potential PET-OMat, first guess at the structure, which DFT may not use (12 atoms): 10 s on 4 vCPUs (AMD EPYC).", "r²SCAN+U+rVV10 single point, 34 runs (spin-polarised): from 4 s (24 atoms, 12 k-points, light settings) to 13 s (48 atoms, 20 k-points, light settings) on 16 vCPUs (AMD EPYC), summing to 3.8 min.", "r²SCAN+U+rVV10 search for the lowest filling of the orbitals (12 atoms, 12 k-points, spin-polarised, light settings): 14 s on 4 vCPUs (AMD EPYC).", "r²SCAN+U+rVV10 search for the lowest filling of the orbitals, 2 runs (spin-polarised, light settings): 8 s (24 atoms, 8 k-points) and 12 s (12 atoms, 12 k-points) on 16 vCPUs.", "r²SCAN+U+rVV10 relaxation, 5 runs (spin-polarised): from 10 s (12 atoms, 72 k-points, 2 steps) to 22 s (12 atoms, 60 k-points, 13 steps) on 16 vCPUs (AMD EPYC), summing to 75 s.", "r²SCAN+U+rVV10 single point, 45 runs (spin-polarised): from 6 s (24 atoms, 12 k-points, light settings) to 60 s (24 atoms, 48 k-points, light settings) on 16 vCPUs (Intel Xeon), summing to 15 min.", "r²SCAN+U+rVV10 single point, 7 runs (24 atoms, spin-polarised, light settings): from 26 s (12 k-points) to 55 s (16 k-points) on 4 vCPUs (Intel Xeon), summing to 4.7 min.", "r²SCAN+U+rVV10 relaxation, 6 runs (spin-polarised): from 31 s (12 atoms, 72 k-points, 11 steps) to 1.9 min (24 atoms, 40 k-points, 11 steps) on 16 vCPUs (Intel Xeon), summing to 6.2 min.", "r²SCAN+U+rVV10 single point with band energies, 3 runs (12 atoms, 144 k-points, spin-polarised): from 18 s (bands at 54 k-points) to 3.2 min (bands at 261 k-points) on 16 vCPUs (Intel Xeon), summing to 4.1 min.", "Together these used 8.6 vCPU-hours."]}}